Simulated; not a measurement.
{"formula": "Ba3CaPt8", "space_group": "R3m", "property": "orbital make-up of the electronic states", "method": {"name": "r²SCAN, with Löwdin's projections of the states", "program": "our DFT code", "known_error": "In our tests on 61 crystals, our DFT code and VASP agreed within 0.05 eV on a centre and 1 point on a share nine times in ten, but another choice of orbitals often changes a share by 10 to 60% of itself, and typically moves a centre by 0.1 eV, or by 0.3 for an early metal's d and 0.7 for a metal's p."}, "notes": ["Our DFT code projects the states on free atoms' orbitals, made orthogonal by Löwdin's method, and our own script averages over energy, so counts and shares are approximate.", "A shell's centre is the mean energy of the middle 80% of its filled states, over all its element's atoms, and its marks are the means around their 10% and 90% points. Its count includes its share of the bonds, so a formally empty shell has one too.", "Energies are from the Fermi level, and states are counted down to −12 eV, or −17 for Ba 5p. A shell may have gaps between its marks, so its centre is a mean and needn't be a level. Weight in a distant band can pull a mark far out, and the centre too.", "Densities of states are of both spins, and are converged to about 5%, except beside narrow peaks and in dips. Those at the Fermi level are averaged over about 0.1 eV, so beside a steep edge they take in its tail.", "The rest of the states lies in shells that aren't named, such as most elements' outer s, or in no orbital, as between the atoms. Most metals' empty p shells aren't projected on, so their neighbours' counts and shares take in part of that weight.", "The empty d shells of Ba and Ca are projected on for the shares, and not for the counts.", "The d shells of Ba and Ca are wide enough to take in part of the neighbours' states, so their weight at the Fermi level can be too high.", "These states are calculated without spin–orbit coupling, which would split Ba 5p and Pt 5d."], "values": {"filled_shells": {"Ba 5p": {"electrons_per_atom": 5.9, "centre_eV": -13.5, "lower_mark_eV": -14.4, "upper_mark_eV": -11.7}, "Pt 5d": {"electrons_per_atom": 9.2, "centre_eV": -3.09, "lower_mark_eV": -4.9, "upper_mark_eV": -1.4}}, "states_at_the_fermi_level_per_eV_per_atom": 0.54, "mean_states_per_eV_per_atom_in_ranges_from_the_fermi_level": {"−1.5 to 0 eV": 0.53, "−0.3 to 0 eV": 0.44, "0 to 0.3 eV": 0.5, "0 to 1.5 eV": 0.4}, "shares_at_the_fermi_level_percent": {"Pt 5d": 57, "Ba 5d": 15, "Ca 3d": 2, "the rest": 25}, "states_at_the_fermi_level_per_eV_per_atom_of_its_element": {"Ba 5d": 0.32, "Ca 3d": 0.15, "Pt 5d": 0.47}}, "structure": {"cell": {"a": 5.589, "c": 27.451}, "sites": [["Ba", "3a", 0, 0, 0], ["Ba", "3a", 0, 0, 0.1254], ["Ba", "3a", 0, 0, 0.5007], ["Ca", "3a", 0, 0, 0.6254], ["Pt", "3a", 0, 0, 0.3121], ["Pt", "3a", 0, 0, 0.8129], ["Pt", "9b", 0.1657, 0.8343, 0.8985], ["Pt", "9b", 0.1684, 0.8316, 0.3935]], "relaxed_in": "r²SCAN", "starting_structure": "a calculated one from the Alexandria database"}, "ground_state": {"method": "r²SCAN", "program": "our DFT code", "energy_above_hull_meV_per_atom": 22, "magnetic_order": "none"}, "notes_on_the_results": {"notes": ["Within 1.5 eV of the Fermi level the density of states, per eV and atom and averaged over about 0.1 eV, is highest (1.28) at −1.40 eV. Within 1.5 eV of the Fermi level it is lowest (0.19) at +0.75 eV."]}, "run_times": {"this_property": ["Our DFT code, r²SCAN single point with density of states, 2 runs (12 atoms, 8×8×8 k-mesh, 14×14×14 k-mesh for the density of states): 3.1 to 3.7 min each on 16 vCPUs (Intel Xeon).", "Of these, the runs added for the analysis of the shells (methods run: r²SCAN) used 50 vCPU-minutes.", "Of these, the runs added for the analysis of the Fermi level (methods run: r²SCAN) used 59 vCPU-minutes.", "A calculation may also rest on runs that weren't added for it."]}}